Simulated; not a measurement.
{"formula": "Ti0.5Zr0.5B2", "space_group": "P6/mmm", "property": "random alloy", "of": {"alloy": "Ti1-xZrxB2", "x": 0.5}, "method": {"name": "r²SCAN on a special quasirandom cell of 60 atoms, at 0 K and without the entropy of mixing", "program": "The DFT code, and icet 4.0 for the arrangement", "known_error": "We have no test on such alloys, and in our tests on eight alloys of two metals, the mixing energy missed the measured or fitted one by 17 meV per atom on average, and by 48 in Cu–Au."}, "notes": ["Neither end member was found to have moments, and the cell was calculated without spin.", "The distances are means over each shared site's 12 nearest atoms."], "structure": {"cell": {"a": 3.1, "c": 3.409}, "sites": [[{"Ti": 0.5, "Zr": 0.5}, "1a", 0, 0, 0], ["B", "2d", "1/3", "2/3", 0.5]], "relaxed_in": "r²SCAN", "starting_structure": "one between the relaxed TiB2 and ZrB2, both begun in the structure of TiB2, which is a measured one from the Crystallography Open Database"}, "values": {"mixing_energy_meV_per_atom": 43.7, "interaction_parameter_eV_per_shared_site": 0.525, "formation_energy_eV_per_atom": -1.045, "density_g_per_cm3": 5.34, "volume_Å3_per_atom": 9.46, "volume_above_vegards_law_percent": 0.9, "mean_nearest_neighbour_distances_Å": {"Ti–B": 2.45, "Zr–B": 2.49}}, "ground_state": {"method": "r²SCAN", "program": "dft", "energy_above_hull_meV_per_atom": 44}, "notes_on_the_results": {"notes": ["The mixing energy takes the end members on the cell's own k-points, and would be 43.7 meV per atom with them on their usual meshes. In our tests on small cells of metals, the k-points left errors of up to 4 meV per atom in the mixing energy.", "The structure is the supercell's average, in TiB2's symmetry, and the atoms lie up to 0.09 Å from its sites. A learned potential took the relaxation's first steps, and DFT finished it.", "The formation energy is relative to ω-Ti (lower in r²SCAN than its usual form), ω-Zr (lower in r²SCAN than its usual form) and α-rhombohedral B.", "Another structure of this formula, one from the Materials Project in space group P6/mmm, lies 25 meV per atom below the crystal. That structure has a formation energy of −1.070 eV per atom and 9.4 Å³ per atom, and is listed with 6 atoms in its primitive cell. On its own mesh of k-points, that structure's gap is zero in r²SCAN."]}, "run_times": {"this_property": ["r²SCAN single point, 5 runs (3 atoms): from 3 s (448 k-points, spin-polarised) to 16 s (3,600 k-points) on 4 vCPUs, summing to 30 s.", "r²SCAN relaxation, 2 runs (3 atoms): 4 s (12×12×12 k-mesh, 6 steps) and 20 s (10,164 k-points, 7 steps) on 4 vCPUs.", "r²SCAN single point with band energies (3 atoms, 2,028 k-points, bands at 580 k-points): 4 s on 4 vCPUs (Intel Xeon 6975P-C).", "The learned potential PET-MAD, first guess at the structure, which DFT may not use (3 atoms): 11 s on 4 vCPUs (AMD EPYC).", "r²SCAN single point, 5 runs (3 atoms): from 4 s (7×7×7 k-mesh, spin-polarised) to 34 s (3,600 k-points) on 4 vCPUs (Intel Xeon), summing to 53 s.", "r²SCAN single point (60 atoms, 180 k-points): 3.2 min on 16 vCPUs (Intel Xeon).", "r²SCAN relaxation, 2 runs (3 atoms, 5 steps): 5 s (1,584 k-points) and 15 s (8,379 k-points) on 4 vCPUs (Intel Xeon).", "r²SCAN relaxation (60 atoms, 80 k-points, 4 steps): 97 s on 16 vCPUs (Intel Xeon).", "r²SCAN single point with band energies (3 atoms, 1,584 k-points, bands at 500 k-points): 7 s on 4 vCPUs (Intel Xeon).", "The learned potential PET-MAD, relaxations of the shaken end members, with the choice of their supercell (60 atoms): 23 s on 4 vCPUs (AMD EPYC).", "icet and the learned potential PET-MAD, search for a special quasirandom structure, and its relaxation to start DFT from (60 atoms): 29 s on 4 vCPUs (AMD EPYC).", "Together these used 91 vCPU-minutes.", "Its runs, timed or not, include those on its pure end members."]}}